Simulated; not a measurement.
{"formula": "CePtSi2", "space_group": "Cmcm", "property": "phonon-limited electrical resistivity", "method": {"name": "An attempt at harmonic phonons and their coupling to the electrons by linear response in r²SCAN, without spin–orbit coupling, and then at the Boltzmann equation, whose result our own script scales to the converged plasma energy", "program": "dft", "known_error": "In our tests it gave 0.35 to 1.6 times the measured resistivities of 37 compounds, and typically 0.85 times, but no crystal in those tests has f electrons among its bands."}, "notes": ["The remaining notes are on the crystal's structure and ground state.", "r²SCAN leaves the 4f electron of trivalent Ce at the Fermi level, which can make an insulator a metal. A partly filled 4f shell has several states in r²SCAN, and a calculation can end in one that is up to 0.1 eV per atom above the lowest.", "r²SCAN can give a metal moments that are too large, or that the real one lacks, and can choose the wrong order."], "caution": "Some of these results are doubtful; see the notes after them.", "structure": {"cell": {"a": 4.294, "b": 16.749, "c": 4.235}, "sites": [["Ce", "4c", 0, 0.1043, 0.25], ["Pt", "4c", 0, 0.3201, 0.25], ["Si", "4c", 0, 0.4643, 0.25], ["Si", "4c", 0, 0.7509, 0.25]], "relaxed_in": "r²SCAN", "starting_structure": "a measured one from the Crystallography Open Database"}, "values": {"resistivity_300K_microohm_cm": null}, "ground_state": {"method": "r²SCAN", "program": "dft", "energy_above_hull_meV_per_atom": 0, "magnetic_order": "antiferromagnetic"}, "notes_on_the_results": {"notes": ["No value is given. The ground state has moments, which a run in PBEsol didn't keep, and this calculation is of the crystal without them.", "The run's numbers follow all the same. They may be far off.", "The DFT code relaxed the crystal again in r²SCAN, where its volume is 1.9% smaller. Linear response gave its harmonic phonons and their coupling to the electrons, on a mesh that stands for a supercell 13 Å wide. The electrons' smearing of 0.4 eV, with which the phonons were calculated, can hide a weak charge-density wave. For the sums over the Fermi surface, the phonons and their coupling were interpolated onto a much denser mesh.", "By the Boltzmann equation, phonons give a perfect crystal 37.8 μΩ cm at 300 K, as the inverse of its mean conductivity. It is 40.9 along a, 66.9 along b and 25.0 along c.", "Carriers, in r²SCAN: a plasma energy of 2.19 eV, 0.92 states per eV per atom at the Fermi level, and a root mean square speed of 0.19 × 10⁶ m/s. The plasma energy is a root mean square over directions. It is 2.11 along a, 1.52 along b and 2.77 along c.", "Scattering: λ = 0.17, and λ_tr = 0.17 with each collision counted by how much it turns the current. Half of λ_tr comes from phonons under 14.8 meV. The lifetime, by Drude's formula, is 27.0 fs.", "In μΩ cm, the resistivity is 1207 λ_tr over the square of the plasma energy in eV, times 0.94 for how fully 300 K excites the phonons, and times 0.92 for the rest: the current favours the states that scatter least, and the bands change within kT of the Fermi level. With only the temperature and the phonons' excitation changed, as in Ziman's formula, it rises by 0.373% per K at 300 K, and falls to 5.72 μΩ cm at 77 K, where that formula errs high. Half of the resistivity at 77 K comes from phonons under 13.3 meV.", "The mean free path, weighted by the current, is 6.88 nm. A square wire 8 nm wide along c, the best of three directions at right angles, would have 34.0 μΩ cm, if its walls scatter every electron diffusely. Wires in other directions may differ: in our two tests on cubic metals, they gave up to 7% more in NiAl, and about twice as much in ReO₃.", "By Drude's formula, the resistivity is scaled from the plasma energy on the Fermi surface's mesh to the converged one. The mean free path isn't scaled, and its change with the mesh isn't given. With an eighth of the points on the mesh for the Fermi surface, the resistivity comes out 3% lower, and changes by up to 4% along single directions, and the wire's differs by 3%. The full mesh's density of states is within 3% of the converged one. The phonons' own mesh wasn't refined. The phonons were calculated directly at none of the wavevectors that would double the primitive cell, so an instability there could be missed.", "r²SCAN treats the f electrons of Ce as ordinary band electrons, which is wrong where they are nearly localised. Their repulsion, which is left out, makes them heavier and scatters the carriers, so the real resistivity may be several times higher. Spin–orbit coupling is left out, which may matter with Ce and Pt."]}, "run_times": {"this_property": ["r²SCAN single point, 2 runs (8 atoms): 8 s (64 k-points) and 16 s (576 k-points) on 4 vCPUs.", "r²SCAN relaxation (8 atoms, 280 k-points, 6 steps): 15 s on 16 vCPUs (AMD EPYC).", "r²SCAN DFPT electron–phonon coupling with its ground state, Boltzmann resistivity and Eliashberg equations (8 atoms, 405 k-points, 15-point q-mesh, 7,680-point fine k- and q-mesh): 37 min on 60 vCPUs (AMD EPYC).", "Together these used 37 vCPU-hours."]}}